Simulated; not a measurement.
{"formula": "Fe3InSn5", "space_group": "P6/mmm", "property": "optical response and colour of a metal", "method": {"name": "r²SCAN", "program": "dft", "known_error": "In our tests on 21 metals, its reflectance near 633 nm missed the measured one by 4 percentage points in the median, but by 19 to 28 in copper, TiN and AuAl₂, and in an earlier test by 38 in VN."}, "notes": ["The spectrum is that of independent particles, without local fields or spin–orbit coupling. The free electrons' damping isn't calculated, but taken as 0.1 eV. The transitions between bands are smeared by 0.1 eV, and their lifetimes, which would smooth peaks and dips, are left out.", "A reflectance is a flat surface's at normal incidence, and the colour is that of its mirror reflection in daylight. They and ε are means over polarisations. The film is free-standing and has that mean ε, and the sunlight is AM1.5G. The sphere is far smaller than the wavelength, and a value for a range is a mean over photon energy.", "These are the figures of the magnetic order that is given, and can change much with that order. The plasma energy and colour can be far off if the moments are false.", "The lowest plasmon is taken as the first energy at which ε₁ rises through zero with an ε₂ under 2, or under 5 if that zero is sharp. The strongest peak of energy loss can lie far higher. Over 8 eV ε₁ often grazes zero, so the plasmon can be many eV wide, and another zero could have counted. Its energy hasn't been tested against measurement.", "The remaining notes are on the crystal's structure and ground state.", "r²SCAN puts the magnetic metals Cr, Fe and Co too low in energy beside many of their compounds, so one that has been made can seem unstable, most of all where that element is among its competing phases. r²SCAN puts grey tin, the reference for Sn, about 0.1 eV per atom too far below white tin, the metal (against the real difference in Mehl et al., arXiv:2010.07168). So a metal's formation energy can be about 0.1 eV too high for each Sn atom, as our fit to measured intermetallics also finds, with a wide scatter. That changes its energy above the hull only where elemental Sn is a competing phase.", "r²SCAN can give a metal moments that are too large, or that the real one lacks, and can choose the wrong order."], "values": {"unscreened_plasma_energy_of_free_electrons_eV": 4.29, "least_unscreened_plasma_energy_over_polarisations_eV": 4.11, "polarisation_of_plasmon_and_onset": "none, as they are those of the mean ε", "lowest_plasmon_eV": 13.96, "interband_onset_eV": null, "reflectance_percent": {"450 nm": 65, "550 nm": 65, "633 nm": 62, "650 nm": 63}, "permittivity_at_633_nm": {"ε1": -3.5, "ε2": 28}, "interband_ε2": {"0.5 eV": 67, "0.75 eV": 57, "1 eV": 40, "1.25 eV": 33, "1.5 eV": 33, "2 eV": 28, "3 eV": 13, "5 eV": 6.8}, "plasmonic_quality_−ε1/ε2_at_633_nm": 0.12, "colour_CIELAB": {"L*": 84, "a*": -2, "b*": 0, "C*": 2}, "sunlight_absorbed_by_an_opaque_piece_percent": 35, "daylight_through_a_10_nm_film_percent": 15, "width_of_hyperbolic_range_eV": 0.0, "absorption_of_a_small_sphere_in_water_um2_per_um3": {"400 to 700 nm": 12, "700 to 1350 nm": 3.9}, "mean_interband_ε2_from_800_to_2500_nm": 44}, "structure": {"cell": {"a": 5.23, "c": 8.516}, "sites": [["Fe", "3f", 0.5, 0, 0], ["In", "1b", 0, 0, 0.5], ["Sn", "1a", 0, 0, 0], ["Sn", "4h", "1/3", "2/3", 0.2758]], "relaxed_in": "r²SCAN", "starting_structure": "a calculated one from the Open Quantum Materials Database"}, "ground_state": {"method": "r²SCAN", "program": "dft", "energy_above_hull_meV_per_atom": 128, "magnetic_order": "ferromagnetic"}, "notes_on_the_results": {"notes": ["The free electrons' plasma energy is 4.29 eV (4.4 across c and 4.1 along c). The mean ε₁ first rises through zero at 1.30 eV, but with an ε₂ of 34 that is too damped to count as a plasmon. The lowest zero that is sharp, or has little loss, is the plasmon at 13.96 eV.", "The mean ε₂ of the transitions between bands is already over 1 at 0.3 eV, the lowest energy that is looked at, so no onset is given. A clear window, in which it stays under 1 just above the plasmon, is looked for only where the plasmon lies under 5 eV.", "At 633 nm, by axis, ε is −7.0 + 27i across c and 3.5 + 32i along c. Depending on the polarisation, it reflects 63% across c and 59% along c, a contrast of 4 points.", "The absorption of a small sphere of it in water has no strong, clear peak between 0.5 and 5 eV, but rises to 72 μm² per μm³ by 5 eV. The sphere's plasmon needs ε₁ near −3.5 and a small ε₂.", "From 0.83 eV to 2.10 eV, ε₁ is negative for one polarisation and positive for another. But to count as hyperbolic it has to be larger in size than ε₂ in both, and no such range is 0.05 eV wide. Within that stretch it comes nearest at 1.00 eV, where ε is −19 + 48i across c and 8.0 + 30i along c."]}, "run_times": {"this_property": ["r²SCAN single point with independent-particle optics (9 atoms, 600 k-points, 144 bands, k·p interpolation between the k-points, spin-polarised): 3.3 min on 4 vCPUs (AMD EPYC)."]}}